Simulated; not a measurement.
{"material": "amorphous Si₂N₂O", "defect": "Cl in place of O", "method": "These results are calculated by density functional theory, in the hybrid HSE06 unless a key names another functional. The film is modelled by 6 periodic cells, with no surface, which were chosen from 32 for a low energy, a wide gap and few dangling bonds. First the learned potential PET-MAD-S 1.6 quenched 1 from the melt at about 60 K/ps, with springs to keep hot anions from pairing; learned NEP potentials quenched 5 from the melt at about 4 K/ps and a chosen density, with springs against gas molecules, and the learned PET-MAD-S 1.6 annealed those. r²SCAN then aged each by keeping whichever of over 100 local disturbances lowered it, and r²SCAN+rVV10 relaxed it to zero stress. Plain r²SCAN then relaxed its atoms once more. Each site is a random O atom of a cell. The film only relaxes about the defect, and isn't melted or annealed with it, so an impurity that was there during growth may be bonded otherwise. Our plane-wave PAW DFT code relaxed each charge at fixed volume and spin, first in r²SCAN (500 eV) from distorted starts and from the neighbouring charges' structures, and then in HSE06 (450 eV) from the best of those, at the k-point (¼, ¼, ¼), with Γ too for the band edges. Spin–orbit coupling and zero-point motion are left out. Charged cells have Kumagai and Oba's correction, and vertical levels that of Gake et al., both in our own code, with the film's dielectric constants from perturbation theory in r²SCAN, at Γ in one to three of its cells.", "known_error": "In our tests, mostly on vacancies, H and main-group guests in oxides and nitrides, a site's thermodynamic level in HSE06 moved by 0.05 eV in VASP at the same structures (root mean square), by 0.2 in a cell four times as large, and by 0.2 with 60% more starts, which moved a mean of six sites by 0.1. Most hardly moved, and a few by 1 eV or more. Those starts moved HSE06's vertical levels by 0.4 eV, and formation energies in both HSE06 and r²SCAN by 0.2, apart from two sites in Si₃N₄. Where we compared them, HSE06's gaps of such cells lay from about 1.5 eV under measured ones (SiO₂ and AlN) to about 1 over (Nb₂O₅), so whether a level near an edge is in a real film's gap isn't settled.", "check_against_measurements": "We found no measured level of an identified defect in an amorphous nitride. In HSE06, eleven vertical levels in amorphous oxides were 0.9 eV from measured absorption, photoemission and detrapping energies (root mean square), which misses our bar of 0.6, though an absorption also has the attraction that these leave out. The error in a change was 1.2 eV, against 2.1 for predicting none. HSE06's thermodynamic levels in two silicate glasses failed against redox potentials in melts: under 80% of pairs were in order, and changes were worse than predicting none. A melt compensates each charge and these cells don't, and the errors follow the defect's charge, by about 1 eV for each unit.", "definitions": "A level is the Fermi level at which two relaxed charges are equal in energy, whatever barrier lies between them. A vertical level keeps the atoms of its first charge, and has no attraction between electron and hole. Each method's edges are its own highest filled and lowest empty levels of the same cell with nothing added. They can be tail states, and they and the film's own traps can lie on the miscoordinated atoms that a fast quench leaves. U is the level at which a charge gains an electron less that at which it loses one. It is given only at sites where every carrier is on or beside the defect, so its mean needn't be the difference of the mean levels. A carrier counts as spread if under about half of it lies in a sphere of 15 atoms' volume. So small a cell can't hold a shallow, hydrogen-like state. A state with no unpaired electron is spin-restricted. Each method has its own state of each charge, which is the lowest that it found, except that one with a spread carrier has to be 0.7 eV lower to count, and one with a carrier trapped elsewhere 0.5 eV. Charges that weren't tried can be lower, as the film itself can trap further carriers. A bond is any contact within 0.45 Å of the covalent radii's sum that no third atom bridges at over 80°. Formation energies have the Fermi level at the method's own valence edge, and exchange atoms with Cl₂ molecules and O₂ molecules. They leave out what the glass itself gained, where undoing the defect shows a gain. An atom's spin or share is that in its Voronoi cell.", "charges_tried": ["+1", "0", "−1"], "site": "6 of 6", "place_angstrom": [2.65, 6.65, 5.86], "bonds_of_the_O_that_was_there_in_r2scan": "Si at 1.75, Si at 1.77, Si at 1.87 Å", "the_host_cells_atoms_by_number_of_bonds_in_r2scan": {"N": {"3": 44}, "O": {"2": 20, "3": 2}, "Si": {"4": 42, "5": 2}}, "structure_before_relaxing_made_from_the_r2scan_host": {"lattice_angstrom": [[10.602, 0.083, -0.054], [0.084, 11.062, -0.032], [-0.054, -0.032, 10.816]], "positions_angstrom": {"N1": [1.18, 4.73, 6.43], "N2": [1.58, 5.72, 3.87], "N3": [7.95, 3.45, 2.6], "N4": [6.39, 2.63, 0.89], "N5": [0.71, 10.54, 4.69], "N6": [7.68, 6.04, 6.36], "N7": [5.09, 1.87, 3.32], "N8": [0.5, 0.35, 10.41], "N9": [1.75, 10.67, 7.6], "N10": [3.73, 3.99, 5.15], "N11": [10.57, 3.55, 3.62], "N12": [10.17, 7.51, 6.52], "N13": [0.47, 1.92, 6.33], "N14": [1.13, 6.64, 10.46], "N15": [5.77, 1.3, 9.47], "N16": [9.42, 2.08, 1.14], "N17": [5.32, 9.5, 9.59], "N18": [10.58, 5.58, 1.64], "N19": [3.13, 9.51, 5.32], "N20": [6.38, 7.42, 2.72], "N21": [7.07, 0.59, 7.64], "N22": [2.62, 10.17, 10.61], "N23": [6.09, 7.38, 8.45], "N24": [8.04, 8.15, 4.47], "N25": [5.72, 9.97, 3.44], "N26": [0.22, 8.9, 9.09], "N27": [7.38, 8.5, 0.16], "N28": [8.34, 10.9, 10.56], "N29": [8.08, 9.09, 7.98], "N30": [3.73, 8.57, 7.42], "N31": [8.54, 4.3, 10.58], "N32": [3.04, 10.73, 2.77], "N33": [9.77, 10.49, 6.89], "N34": [2.86, 6.34, 1.61], "N35": [1.71, 4.02, 0.22], "N36": [4.87, 0.29, 1.04], "N37": [4.46, 8.61, 1.33], "N38": [9.27, 6.07, 4.09], "N39": [8.59, 10.11, 2.65], "N40": [3.58, 7.42, 9.87], "N41": [3.68, 2.65, 10.72], "N42": [8.71, 1.93, 9.42], "N43": [9.44, 1.37, 3.97], "N44": [8.12, 6.32, 1.61], "O45": [0.46, 10.69, 2.09], "O46": [4.87, 2.58, 7.28], "O47": [5.35, 7.4, 5.78], "O48": [2.03, 2.79, 8.4], "O49": [5.41, 4.29, 3.02], "O50": [7.57, 10.56, 5.29], "O51": [3.0, 5.02, 9.05], "O52": [4.33, 0.14, 7.2], "O53": [5.16, 5.25, 7.16], "O54": [7.67, 3.92, 7.96], "O55": [6.46, 3.69, 5.6], "O56": [5.51, 6.3, 0.45], "O57": [1.63, 7.01, 8.02], "O58": [9.03, 3.58, 5.77], "O59": [1.61, 8.43, 3.27], "O60": [1.81, 1.58, 1.53], "O61": [2.93, 3.52, 2.62], "O62": [3.9, 7.56, 3.81], "O63": [10.26, 3.92, 8.35], "O64": [10.0, 8.79, 0.72], "O65": [9.3, 6.73, 10.06], "Si66": [0.99, 6.46, 6.71], "Si67": [0.83, 3.27, 7.41], "Si68": [1.46, 5.56, 0.87], "Si69": [4.6, 0.22, 2.77], "Si70": [0.49, 0.11, 6.39], "Si71": [4.19, 3.35, 3.59], "Si72": [10.58, 5.25, 3.33], "Si73": [7.97, 6.9, 3.22], "Si74": [5.02, 3.87, 6.34], "Si75": [5.09, 8.48, 2.91], "Si76": [1.33, 10.3, 9.33], "Si77": [4.08, 7.1, 0.64], "Si78": [2.56, 2.9, 1.18], "Si79": [10.09, 2.6, 5.0], "Si80": [8.82, 3.58, 9.04], "Si81": [7.42, 0.81, 9.34], "Si82": [8.55, 9.61, 0.88], "Si83": [2.66, 3.58, 9.68], "Si84": [7.76, 4.31, 6.38], "Si85": [2.15, 9.88, 3.95], "Si86": [10.47, 7.86, 10.28], "Si87": [4.6, 8.18, 8.77], "Si88": [8.03, 3.11, 0.84], "Si89": [3.24, 10.12, 6.94], "Si90": [9.8, 8.94, 7.67], "Si91": [5.43, 1.14, 7.81], "Si92": [4.38, 9.95, 0.17], "Si93": [2.38, 5.04, 5.22], "Si94": [8.05, 10.49, 6.83], "Si95": [1.72, 11.09, 1.07], "Si96": [9.41, 2.57, 2.75], "Si97": [3.81, 7.97, 5.78], "Si98": [6.9, 8.67, 9.28], "Si99": [6.31, 2.99, 2.57], "Si100": [2.34, 6.48, 9.31], "Si101": [8.84, 7.02, 5.48], "Si102": [10.1, 10.91, 3.35], "Si103": [6.14, 6.57, 6.96], "Si104": [2.43, 7.05, 3.11], "Si105": [5.16, 1.74, 0.12], "Si106": [7.42, 9.69, 3.92], "Si107": [9.22, 5.72, 0.52], "Si108": [6.75, 7.16, 1.07], "Si109": [9.57, 1.02, 10.62], "Cl110": [2.65, 6.65, 5.86]}}, "gap_in_hse06_ev": 4.62, "gap_in_r2scan_ev": 3.67, "levels": [{"charges": "+1/0", "above_valence_edge_in_hse06_ev": 2.69, "below_conduction_edge_in_hse06_ev": 1.93, "above_valence_edge_in_r2scan_ev": 1.52, "notes_on_hse06": ["Here the spin changes on the atoms beside the Cl, and hardly on the Cl itself."]}, {"charges": "0/−1", "above_valence_edge_in_hse06_ev": 2.73, "below_conduction_edge_in_hse06_ev": 1.89, "above_valence_edge_in_r2scan_ev": 2.3, "notes_on_hse06": ["Here the spin changes on the atoms beside the Cl, and hardly on the Cl itself."]}], "vertical_levels": [{"from_charge": "0", "to_charge": "+1", "above_valence_edge_in_hse06_ev": 1.02, "below_conduction_edge_in_hse06_ev": 3.6}, {"from_charge": "0", "to_charge": "−1", "above_valence_edge_in_hse06_ev": 4.54, "below_conduction_edge_in_hse06_ev": 0.08}, {"from_charge": "−1", "to_charge": "0", "above_valence_edge_in_hse06_ev": 0.69, "below_conduction_edge_in_hse06_ev": 3.93}], "u_by_charge_in_hse06_ev": {"0": 0.05}, "states_in_hse06": [{"charge": "+1", "unpaired_electrons": 0, "lowest_of_the_charges_tried_at_fermi_levels": "below 2.69 eV", "formation_energy_in_hse06_ev": 3.73, "formation_energy_in_r2scan_ev": 4.36, "correction_included_in_hse06_ev": 0.32, "bonds_of_the_added_Cl": "Si at 2.10, Si at 2.16 Å", "other_minima": [{"uncorrected_energy_over_this_in_hse06_ev": 0.14, "unpaired_electrons": 0}], "unpaired_electrons_tried_in_either_method": [0], "starts": {"HSE06": 3, "r²SCAN": 7}, "largest_force_ev_per_angstrom": 0.014, "relaxed_positions_of_atoms_that_moved_over_0.15_angstrom": {"N1": [0.99, 4.51, 6.37], "N6": [7.56, 5.93, 6.26], "N10": [3.61, 3.84, 5.2], "N12": [9.88, 7.22, 6.77], "N13": [0.32, 1.8, 6.39], "N14": [1.23, 6.71, 10.63], "N19": [3.25, 9.73, 5.28], "N30": [3.83, 8.71, 7.35], "N33": [9.75, 10.32, 6.84], "N42": [8.84, 1.99, 9.33], "O46": [4.82, 2.68, 7.46], "O47": [5.57, 7.61, 5.77], "O48": [1.83, 2.78, 8.53], "O52": [4.32, 0.28, 7.27], "O55": [6.34, 3.55, 5.63], "O57": [1.23, 6.45, 8.19], "O58": [8.92, 3.48, 5.77], "O63": [10.16, 4.28, 8.18], "Si66": [0.14, 5.73, 7.32], "Si67": [0.76, 3.12, 7.39], "Si84": [7.63, 4.22, 6.35], "Si93": [2.23, 4.88, 5.23], "Si97": [4.1, 8.29, 5.67], "Cl110": [2.83, 6.62, 6.23]}}, {"charge": "0", "unpaired_electrons": 1, "carriers": "on or beside the defect", "lowest_of_the_charges_tried_at_fermi_levels": "above 2.69 eV and below 2.73 eV", "formation_energy_in_hse06_ev": 6.42, "formation_energy_in_r2scan_ev": 5.88, "bonds_of_the_added_Cl": "Si at 2.14, Si at 2.15, Si at 2.55 Å", "atoms_with_most_spin": [{"atom": "Si66", "spin": 0.55, "from_the_added_atom_angstrom": 2.6, "bonds": "O at 1.59, N at 1.74, N at 1.93, Cl at 2.55 Å"}, {"atom": "N12", "spin": 0.11, "from_the_added_atom_angstrom": 4.0, "bonds": "Si at 1.72, Si at 1.74, Si at 1.77 Å"}, {"atom": "N1", "spin": 0.1, "from_the_added_atom_angstrom": 2.8, "bonds": "Si at 1.70, Si at 1.75, Si at 1.93 Å"}], "other_minima": [{"uncorrected_energy_over_this_in_hse06_ev": -0.5, "unpaired_electrons": 1, "carriers": "some trapped elsewhere in the film"}, {"uncorrected_energy_over_this_in_hse06_ev": 0.23, "unpaired_electrons": 1}], "unpaired_electrons_tried_in_either_method": [1], "starts": {"HSE06": 4, "r²SCAN": 19}, "largest_force_ev_per_angstrom": 0.012, "relaxed_positions_of_atoms_that_moved_over_0.15_angstrom": {"N1": [1.11, 4.54, 6.4], "N10": [3.7, 3.78, 5.17], "N12": [9.87, 7.55, 6.67], "N19": [3.24, 9.71, 5.27], "N29": [7.98, 9.21, 8.05], "N30": [3.83, 8.7, 7.34], "O46": [4.87, 2.69, 7.43], "O47": [5.62, 7.65, 5.77], "O52": [4.27, 0.29, 7.23], "O57": [1.35, 6.79, 7.98], "Si66": [0.62, 6.39, 6.62], "Si93": [2.27, 4.75, 5.18], "Si97": [4.12, 8.3, 5.66], "Cl110": [3.13, 6.46, 6.14]}}, {"charge": "−1", "unpaired_electrons": 0, "carriers": "on or beside the defect", "lowest_of_the_charges_tried_at_fermi_levels": "above 2.73 eV", "formation_energy_in_hse06_ev": 9.15, "formation_energy_in_r2scan_ev": 8.18, "correction_included_in_hse06_ev": 0.14, "bonds_of_the_added_Cl": "Si at 2.11, Si at 2.21 Å", "other_minima": [{"uncorrected_energy_over_this_in_hse06_ev": -0.47, "unpaired_electrons": 0, "carriers": "some trapped elsewhere in the film"}, {"uncorrected_energy_over_this_in_hse06_ev": 0.12, "unpaired_electrons": 0}], "unpaired_electrons_tried_in_either_method": [0, 2], "starts": {"HSE06": 3, "r²SCAN": 21}, "largest_force_ev_per_angstrom": 0.032, "relaxed_positions_of_atoms_that_moved_over_0.15_angstrom": {"N1": [1.11, 4.0, 6.08], "N9": [1.68, 10.54, 7.6], "N10": [3.83, 3.8, 5.12], "N12": [9.82, 7.76, 6.67], "N13": [0.42, 1.69, 6.41], "N19": [3.26, 9.65, 5.27], "N21": [7.04, 0.76, 7.6], "N29": [7.88, 9.29, 8.1], "N40": [3.47, 7.34, 9.75], "N43": [9.63, 1.44, 4.01], "O47": [5.6, 7.58, 5.8], "O48": [2.11, 2.61, 8.49], "O51": [2.82, 4.99, 8.91], "O53": [5.38, 5.2, 7.13], "O54": [7.82, 3.98, 7.95], "O57": [1.32, 6.89, 7.87], "O63": [10.4, 3.73, 8.39], "Si66": [0.92, 7.59, 6.43], "Si67": [0.92, 2.98, 7.43], "Si70": [0.4, -0.01, 6.39], "Si79": [10.4, 2.79, 5.07], "Si90": [9.56, 9.03, 7.81], "Si93": [2.3, 4.66, 5.17], "Si97": [4.08, 8.18, 5.68], "Si100": [2.16, 6.47, 9.14], "Cl110": [3.22, 6.22, 6.25]}}]}